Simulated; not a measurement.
{"formula": "CoRh6Pt2", "space_group": "C2/m", "property": "magnetocrystalline anisotropy and orbital moments", "method": {"name": "r²SCAN with spin–orbit coupling, in the projected form, by second variation, summed by tetrahedra", "program": "dft", "known_error": "On 20 ferromagnetic metals in our tests, given their measured structures and orders, it had the measured easy direction for 16 and the anisotropy constant within a factor of two for 10, but another order can reverse its sign. r²SCAN has no unique form for spins that can tilt. On 60 random magnets with small cells, in the DFT code but with smearing, older PAW data and coarser k-meshes, the spin–orbit part in its multicollinear form, which we trust less, differed from the projected form's by a median of 21%, and had the other sign for 6. In the projected form, second variation came within 10% of self-consistent runs for 56 of the 58 of those that had both."}, "notes": ["The anisotropy field is 2K/M, the magnetic hardness is √(K/μ₀M²), and the bound on the energy product is for a coercivity as large as that field.", "The anisotropy is for 0 K, and includes the dipolar energy. We haven't tested the orbital moments against measurements.", "An element's sites are numbered as they come in the structure.", "The remaining notes are on the crystal's structure and ground state.", "r²SCAN puts the magnetic metals Cr, Fe and Co too low in energy beside many of their compounds, so one that has been made can seem unstable, most of all where that element is among its competing phases.", "r²SCAN can give a metal moments that are too large, or that the real one lacks, and can choose the wrong order."], "caution": "Some of these results are doubtful; see the notes after them.", "structure": {"cell": {"a": 11.401, "b": 3.827, "c": 6.034, "beta": 108.35}, "sites": [["Co", "2a", 0, 0, 0], ["Rh", "4i", 0.1137, 0, 0.6765], ["Rh", "4i", 0.2216, 0, 0.3277], ["Rh", "4i", 0.336, 0, 0.0019], ["Pt", "4i", 0.4442, 0, 0.6701]], "relaxed_in": "r²SCAN", "starting_structure": "a calculated one from the Alexandria database"}, "values": {"anisotropy_constant_MJ_per_m3": 0.32, "anisotropy_energy_meV_per_magnetic_atom": 0.25, "easy_axis": "[0.05 0 1]", "hard_axis": "[1 0 0.44]", "direction_is_clear_of_the_k_point_error": true, "anisotropy_field_T": 1.8, "magnetic_hardness_parameter": 1.41, "bound_on_the_energy_product_kJ_per_m3": 40, "spin_magnetisation_T": 0.45, "orbital_moments_μB": {"spins along [0.05 0 1]": {"Co": 0.085, "Rh1": 0.028, "Rh2": 0.029, "Rh3": 0.034, "Pt": 0.009}, "spins along b": {"Co": 0.081, "Rh1": 0.03, "Rh2": 0.029, "Rh3": 0.03, "Pt": 0.013}}}, "ground_state": {"method": "r²SCAN", "program": "dft", "energy_above_hull_meV_per_atom": 28, "magnetic_order": "ferromagnetic", "kind_of_order_is_decided_in_this_method": false}, "notes_on_the_results": {"notes": ["Spin–orbit coupling is added to the collinear state by second variation. In r²SCAN the spin moments within atomic spheres are Co 2.31, Rh1 0.36, Rh2 0.38, Rh3 0.45, Pt 0.15 μB. The magnetic atoms are taken to be those of Co.", "The easiest direction is [0.05 0 1]. Spins along b cost 0.248 meV per magnetic atom more, and along [1 0 0.44], the hardest, 1.088. The barrier between the first two is K = 0.319 MJ/m³, to within about 0.088 from the k-points and how they are summed.", "In meV per magnetic atom, the energy along b less that along [0.05 0 1] is made of +0.132 from spin–orbit coupling in second variation with smearing, +0.128 from removing the smearing and −0.012 from the dipolar fields between the atoms (without a sample's shape). Half the change in each element's spin–orbit energy is Co +0.148, Rh −0.349, Pt +0.352. That splits what two elements cause together equally between them, and would add up to the first part if second order were exact. The shares leave out what removing the smearing adds, so they are at best a rough guide to which element causes the anisotropy.", "Orbital moments are means over a site's atoms, projected on orthogonalised (Löwdin) atomic orbitals, in second variation, and positive where parallel to the atom's spin.", "The elements' parts nearly cancel, so second variation may be far off a self-consistent result.", "The dipolar part is summed over the spin density of the run without spin–orbit coupling. It leaves out each atom's field on itself, taking an atom to be all the points that lie nearest to it.", "In its projected form, r²SCAN sees the spin density only along the direction that is being tested, so a tilt of the spins away from that direction has no exchange field.", "The finest k-mesh has 9,720 points. The directions' energies are summed on it by tetrahedra, which have no smearing but converge more slowly with the k-mesh. The density, the spin and orbital moments and the elements' shares have a Gaussian smearing of 0.1 eV. The PAW data and the cutoff, of 627 eV, are the defaults of the DFT code.", "The remaining notes are on the crystal's structure and ground state.", "The magnetic order is undecided, since the lowest states are too close to rank with confidence."]}, "run_times": {"this_property": ["r²SCAN single point (9 atoms, 360 k-points, spin-polarised): 74 s on 8 vCPUs (Intel Xeon).", "NumPy and SciPy, dipolar sum over the spin density: 7 s on 8 vCPUs (Intel Xeon).", "r²SCAN single point with force-theorem magnetic anisotropy, continued from the converged state, 2 runs (9 atoms, 360 k-points, spin-polarised): 10 min (2,880-point k-mesh for the non-self-consistent bands) and 28 min (9,720-point k-mesh for the non-self-consistent bands) on 8 vCPUs (Intel Xeon).", "Together these used 5.2 vCPU-hours."]}}